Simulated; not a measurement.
{"material": "amorphous SiO₂/largely crystalline HfO₂ with an oxide layer of 50% Ba and 50% Tl", "family": "dipole layers between amorphous silica and largely crystalline hafnia", "design": {"dopant": "Tl", "codopant": "Ba", "share": 50}, "added_cations_1e14_per_cm2": {"Ba": 3.63, "Tl": 3.63}, "method": "Learned potentials made this structure. NEP89 quenched the two films, and PET-MAD relaxed them, and then, with every mass set to 25 u, melted the middle of the stack at 5000 K, held it at 3200 K for 4.5 ps, cooled it to 1400 K in 9 ps and then to 100 K, and relaxed it. r²SCAN at 500 eV (PAW, Γ point, dipole correction) then relaxed it for up to 12 steps, towards 0.12 eV/Å. Atoms tagged 0 stayed where the potentials put them, and those tagged 2 moved as one body. The undoped stacks' and crystalline oxides' values were calculated beforehand in the DFT code, with the same PAW files. A threshold shift is the vacuum step of a blank, which is the same stack with a layer of HfO₂, less this stack's.", "check_against_measurements": "This method missed its check: for six elements, differences between mean shifts were 0.32 V off, where 0.25 was allowed and predicting no change gives 0.44. That supports a large change's direction, and not its size. The other quantities are unchecked. No measured shift was compared for Ba. No measured shift was compared for Tl.", "limits": "There is no silicon channel, gate metal or fixed charge, and the layer was put at the interface by hand. The potentials have no explicit long-range electrostatics. PET-MAD's energies favour large dipoles more than r²SCAN's do, so it probably exaggerates differences between layers. The slab's free faces can set its gap. The melt's height is fixed by an assumed volume for each oxide, which the added thickness mostly repeats.", "note": "This is one small glass. Its step scatters from glass to glass by 0.6 to 1.2 V, depending on the layer, so only the mean of many is a prediction. A state's shares are as the DFT code divides it among the atoms, and another division would give other shares.", "zero_of_the_shifts": "The blank only adds HfO₂ to HfO₂, which should shift nothing, yet its vacuum step lies 0.26 ± 0.05 V from that of the stack with no layer, for an unknown cause. So the zero of these shifts is unsure by about that much, and those from the blank were mostly more negative than the measured ones.", "threshold_shift_of_all_cells_V": {"mean": -1.198, "standard_error": 0.087, "cells": 123, "mean_from_the_stack_with_no_layer": -0.944}, "r2SCAN": {"vacuum_step_hafnia_less_silica_eV": 0.428, "slab_gap_eV": 2.847, "highest_filled_state_shares": {"O": 0.94, "Si": 0.0, "Hf": 0.03, "Ba": 0.0, "Tl": 0.03}, "lowest_empty_state_shares": {"O": 0.33, "Si": 0.01, "Hf": 0.04, "Ba": 0.1, "Tl": 0.52}, "threshold_shift_V": -1.519, "largest_force_left_eV_per_angstrom": 0.118, "dopants": {"Ba": {"effective_coordination_number": 4.33, "oxygen_bond_angstrom": 2.604, "share_of_its_oxygens_on_Si": 0.47, "share_of_its_oxygens_on_Hf": 0.53}, "Tl": {"effective_coordination_number": 3.51, "oxygen_bond_angstrom": 2.57, "share_of_its_oxygens_on_Si": 0.0, "share_of_its_oxygens_on_Hf": 1.0}}, "Si_O_Si_bridges": 47, "oxygens_on_one_Si": 2, "O_O_bonds": 0}, "structure_from_the_learned_potentials": {"cell_angstrom": [10.5, 10.5, 30.0], "elements": "O O O Si O O Si Si O O O O O O Si O O Si Si O O O Si O O Si Si Si Si O O O Si Si O O O O O O O O O Si O Si O O O O O O Si Si Si O Si O Si O Si O O Si O Si Si O O O O O O O Hf Hf O O O Hf O O O Hf O Hf Hf O O O O Hf O Hf O O Hf O Hf O Hf O O Hf O Hf O O O O O O Hf O O O O Hf Hf Hf O O O O O Hf O Hf O O O Hf Hf Hf O O Hf O Hf O O O O O O O Ba Tl Tl O Tl O Ba O O Ba Ba Tl", "tags": "01010100010011000111100111110000001010000111001100110011100000001111001121211112211112222111111121111222212212222111221122211112121121122122112111111111111111", "positions_angstrom": [[1.491, 1.993, 9.058], [2.159, 4.24, 10.557], [9.067, 2.102, 5.552], [4.767, 9.128, 11.772], [9.126, 8.83, 7.709], [2.5, 6.07, 12.404], [10.117, 4.784, 8.433], [3.852, 3.66, 6.721], [1.049, 8.034, 7.776], [4.283, 0.001, 11.159], [8.272, 7.332, 5.709], [5.706, 0.946, 8.279], [7.405, 2.167, 9.968], [0.304, 10.119, 9.315], [5.2, 6.271, 7.335], [8.322, 10.027, 5.514], [3.523, 3.583, 8.281], [0.716, 0.975, 10.07], [2.071, 4.493, 12.179], [0.419, 4.505, 12.46], [8.792, 8.939, 12.024], [2.605, 4.09, 5.808], [10.39, 8.672, 8.712], [1.671, 0.622, 11.347], [9.121, 6.307, 11.966], [8.442, 2.14, 11.21], [7.55, 9.948, 11.693], [9.618, 4.789, 11.566], [1.323, 4.971, 6.183], [8.034, 4.657, 5.906], [4.728, 7.453, 6.329], [4.507, 6.543, 8.783], [7.152, 0.854, 9.03], [3.943, 8.838, 6.625], [2.498, 7.689, 10.26], [4.949, 4.838, 6.631], [9.978, 4.745, 10.011], [9.481, 3.463, 7.729], [6.614, 1.457, 5.833], [8.233, 0.871, 7.811], [0.058, 4.29, 5.443], [7.312, 10.09, 10.077], [2.684, 3.72, 13.392], [3.877, 7.86, 9.404], [1.112, 4.947, 7.811], [1.286, 8.006, 6.164], [9.909, 1.72, 10.684], [3.604, 2.273, 10.703], [4.82, 10.1, 6.198], [6.773, 6.34, 7.596], [8.509, 3.631, 11.889], [10.012, 7.733, 9.973], [9.26, 3.594, 6.112], [5.319, 1.043, 6.688], [2.71, 3.041, 9.579], [3.48, 8.464, 12.617], [3.224, 1.086, 11.763], [9.29, 6.03, 7.794], [9.034, 8.709, 6.085], [0.013, 8.662, 5.435], [8.076, 6.075, 6.712], [2.578, 8.879, 5.775], [1.52, 6.485, 5.686], [8.101, 0.973, 6.188], [6.241, 9.312, 12.473], [2.322, 7.549, 11.856], [9.793, 7.755, 11.561], [0.781, 8.016, 12.259], [3.565, 8.89, 8.204], [4.25, 2.17, 6.292], [3.298, 1.017, 13.343], [7.929, 0.951, 12.226], [6.906, 5.467, 23.858], [7.792, 3.997, 20.91], [4.194, 5.704, 23.958], [4.597, 9.051, 20.239], [10.123, 3.831, 19.908], [3.369, 9.624, 21.831], [0.159, 5.787, 18.563], [4.311, 1.801, 23.997], [8.218, 0.352, 24.0], [7.72, 7.769, 16.903], [5.195, 3.745, 20.453], [9.565, 9.134, 20.294], [2.911, 8.885, 19.005], [6.976, 7.394, 23.172], [1.412, 3.66, 22.389], [5.273, 7.417, 24.391], [10.492, 3.584, 23.977], [0.429, 1.853, 18.652], [3.022, 1.082, 19.749], [1.291, 4.035, 18.773], [8.744, 0.133, 19.298], [1.575, 0.162, 18.695], [8.28, 1.396, 21.647], [2.74, 5.67, 18.58], [9.569, 9.175, 23.793], [1.357, 7.471, 16.672], [4.076, 5.5, 20.168], [8.248, 7.657, 19.715], [9.088, 2.102, 19.891], [8.035, 8.152, 24.565], [8.321, 6.277, 22.027], [9.184, 5.204, 23.552], [5.702, 2.051, 22.565], [4.758, 1.915, 19.862], [2.725, 2.211, 22.916], [4.905, 5.491, 22.143], [0.78, 10.251, 20.62], [2.34, 5.117, 23.395], [2.989, 0.093, 24.157], [8.494, 9.108, 22.083], [6.396, 3.973, 22.41], [5.308, 7.192, 20.228], [5.625, 8.985, 18.433], [2.407, 3.969, 20.524], [10.268, 6.864, 24.038], [4.184, 9.031, 23.627], [6.722, 7.206, 18.572], [9.846, 8.067, 16.659], [4.642, 3.752, 24.472], [5.502, 0.112, 24.118], [8.029, 3.391, 23.456], [9.578, 6.815, 15.123], [0.143, 7.336, 20.671], [9.133, 5.617, 20.219], [2.625, 6.805, 20.906], [9.396, 1.896, 23.334], [8.047, 2.56, 18.275], [0.217, 0.446, 23.945], [9.87, 9.776, 15.806], [6.616, 3.932, 17.915], [6.838, 0.211, 22.492], [1.504, 7.278, 19.094], [2.291, 0.315, 16.791], [2.888, 7.444, 23.853], [1.698, 0.315, 22.424], [5.026, 8.176, 10.506], [1.304, 6.922, 22.646], [5.809, 8.865, 22.224], [0.331, 1.975, 21.842], [0.071, 5.208, 22.009], [0.846, 8.891, 22.76], [5.757, 0.307, 20.508], [0.21, 8.888, 18.496], [6.495, 4.252, 16.034], [7.269, 6.344, 14.802], [9.862, 1.895, 16.406], [7.164, 0.056, 17.295], [7.858, 5.411, 18.595], [3.797, 8.908, 16.675], [5.172, 2.383, 18.019], [1.387, 9.93, 14.398], [1.842, 3.629, 16.899], [5.315, 5.568, 18.33], [3.72, 2.336, 15.6], [0.971, 5.282, 15.167], [3.912, 5.706, 16.498]]}, "structure_after_r2SCAN": {"cell_angstrom": [10.5, 10.5, 30.0], "elements": "O O O Si O O Si Si O O O O O O Si O O Si Si O O O Si O O Si Si Si Si O O O Si Si O O O O O O O O O Si O Si O O O O O O Si Si Si O Si O Si O Si O O Si O Si Si O O O O O O O Hf Hf O O O Hf O O O Hf O Hf Hf O O O O Hf O Hf O O Hf O Hf O Hf O O Hf O Hf O O O O O O Hf O O O O Hf Hf Hf O O O O O Hf O Hf O O O Hf Hf Hf O O Hf O Hf O O O O O O O Ba Tl Tl O Tl O Ba O O Ba Ba Tl", "tags": "01010100010011000111100111110000001010000111001100110011100000001111001121211112211112222111111121111222212212222111221122211112121121122122112111111111111111", "positions_angstrom": [[1.491, 1.993, 9.058], [2.116, 4.29, 10.456], [9.067, 2.102, 5.552], [4.732, 9.189, 11.722], [9.126, 8.83, 7.709], [2.51, 6.101, 12.351], [10.117, 4.784, 8.433], [3.852, 3.66, 6.721], [1.049, 8.034, 7.776], [4.274, -0.005, 10.947], [8.272, 7.332, 5.709], [5.706, 0.946, 8.279], [7.43, 2.172, 9.947], [0.33, 10.115, 9.315], [5.2, 6.271, 7.335], [8.322, 10.027, 5.514], [3.523, 3.583, 8.281], [0.741, 0.972, 10.082], [2.06, 4.53, 12.08], [0.428, 4.564, 12.42], [8.734, 8.932, 11.994], [2.605, 4.09, 5.808], [10.39, 8.672, 8.712], [1.742, 0.683, 11.336], [9.089, 6.311, 11.935], [8.453, 2.136, 11.208], [7.524, 9.97, 11.684], [9.601, 4.797, 11.56], [1.323, 4.971, 6.183], [8.034, 4.657, 5.906], [4.728, 7.453, 6.329], [4.507, 6.543, 8.783], [7.152, 0.854, 9.03], [3.943, 8.838, 6.625], [2.484, 7.702, 10.233], [4.949, 4.838, 6.631], [9.946, 4.736, 9.999], [9.481, 3.463, 7.729], [6.614, 1.457, 5.833], [8.233, 0.871, 7.811], [0.058, 4.29, 5.443], [7.299, 10.092, 10.061], [2.76, 3.634, 13.124], [3.876, 7.861, 9.411], [1.112, 4.947, 7.811], [1.286, 8.006, 6.164], [9.923, 1.684, 10.706], [3.664, 2.334, 10.619], [4.82, 10.1, 6.198], [6.773, 6.34, 7.596], [8.526, 3.618, 11.884], [9.99, 7.747, 9.97], [9.26, 3.594, 6.112], [5.319, 1.043, 6.688], [2.691, 3.06, 9.557], [3.449, 8.535, 12.559], [3.336, 1.134, 11.668], [9.29, 6.03, 7.794], [9.034, 8.709, 6.085], [0.013, 8.662, 5.435], [8.076, 6.075, 6.712], [2.578, 8.879, 5.775], [1.52, 6.485, 5.686], [8.101, 0.973, 6.188], [6.191, 9.371, 12.45], [2.304, 7.592, 11.833], [9.768, 7.765, 11.569], [0.762, 8.029, 12.225], [3.565, 8.89, 8.204], [4.25, 2.17, 6.292], [3.601, 1.029, 13.211], [7.906, 0.962, 12.213], [6.94, 6.199, 23.371], [7.901, 4.701, 20.425], [4.228, 6.436, 23.471], [4.643, 9.794, 19.776], [10.222, 4.556, 19.407], [3.392, 10.351, 21.351], [0.227, 6.502, 18.02], [4.345, 2.533, 23.511], [8.252, 1.084, 23.513], [7.586, 8.466, 16.387], [5.342, 4.531, 19.964], [9.597, 9.855, 19.816], [2.958, 9.547, 18.537], [7.01, 8.126, 22.685], [1.446, 4.392, 21.902], [5.307, 8.149, 23.904], [10.526, 4.316, 23.49], [0.514, 2.549, 18.173], [3.07, 1.729, 19.284], [1.393, 4.718, 18.315], [8.779, 0.848, 18.797], [1.623, 0.826, 18.237], [8.324, 2.113, 21.159], [2.786, 6.393, 18.097], [9.603, 9.906, 23.306], [1.265, 8.271, 16.0], [4.15, 6.233, 19.678], [8.358, 8.368, 19.132], [9.187, 2.813, 19.423], [8.069, 8.884, 24.078], [8.355, 7.009, 21.54], [9.218, 5.936, 23.065], [5.735, 2.783, 22.078], [4.737, 2.669, 19.556], [2.759, 2.942, 22.429], [4.938, 6.223, 21.656], [0.787, 10.984, 20.145], [2.374, 5.848, 22.908], [3.023, 0.825, 23.67], [8.527, 9.84, 21.596], [6.43, 4.704, 21.923], [5.351, 7.924, 19.761], [5.693, 9.74, 18.012], [2.546, 4.612, 20.032], [10.302, 7.596, 23.551], [4.218, 9.763, 23.14], [6.738, 7.908, 18.113], [9.723, 8.712, 16.285], [4.676, 4.483, 23.986], [5.536, 0.844, 23.631], [8.063, 4.123, 22.969], [9.463, 7.434, 14.744], [0.187, 8.05, 20.21], [9.176, 6.314, 19.734], [2.66, 7.493, 20.434], [9.43, 2.628, 22.848], [8.162, 3.292, 17.79], [0.25, 1.178, 23.458], [9.732, 10.412, 15.429], [6.651, 4.59, 17.544], [6.872, 0.943, 22.005], [1.546, 7.974, 18.668], [2.349, 0.92, 16.354], [2.921, 8.176, 23.366], [1.732, 1.046, 21.937], [5.024, 8.156, 10.516], [1.338, 7.654, 22.159], [5.843, 9.597, 21.738], [0.361, 2.718, 21.344], [0.109, 5.927, 21.516], [0.88, 9.622, 22.274], [5.774, 1.059, 20.069], [0.267, 9.569, 18.029], [6.454, 4.848, 15.657], [7.168, 6.953, 14.378], [9.901, 2.516, 15.928], [7.191, 0.83, 16.833], [7.888, 6.119, 18.123], [3.96, 9.496, 16.251], [5.227, 3.038, 17.718], [1.41, 10.286, 14.224], [2.012, 4.288, 16.483], [5.348, 6.281, 17.851], [3.867, 2.768, 15.316], [0.887, 5.973, 14.947], [3.974, 6.236, 15.969]]}, "run_times": ["melt and quench of 2 cells with the learned potential PET-MAD, 64 runs (158 atoms): 1,939 to 5,186 s each on 4 vCPUs (AMD EPYC, Intel Xeon).", "r²SCAN relaxation, 123 runs (158 atoms): 122 to 1,612 s each on 16 vCPUs (AMD EPYC, Intel Xeon).", "HSE06 single point, 4 runs (158 atoms): 371 to 1,193 s each on 16 vCPUs (AMD EPYC, Intel Xeon)."]}